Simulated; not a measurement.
{"material": "Rh(111) on VN(001) (rock salt structure)", "family": "metal films on conducting carbides and nitrides", "design": {"metal": "Rh(111)", "substrate": "VN(001)"}, "interface": "Rh(111) on VN(001) (rock salt structure)", "metal_structure": "fcc", "model": "A clean film on a clean face, at 0 K. It is strained to a common cell with at least six of its atoms to a layer, and never to a smaller one or a multiple of that, even where the two lattices match, so it usually meets the face at many different sites. The work of adhesion is the work to part them, or twice the metal's surface energy if that is less. The contact angle follows from it by the Young–Dupré equation.", "method": "r²SCAN+rVV10 with PAW at 450 eV, in the DFT code. The learned potential PET-MAD searched for the face's reconstruction and the film's placing, and DFT relaxed the lowest that it found, with the ceramic's lower half held and the film's outer layers rigid. There is no dipole correction. Each material's crystal and surface energy, and an insulator's band edges, were calculated once beforehand, and aren't among this design's timed runs.", "check_against_measurements": {"summary": "The work of adhesion was compared with published wetting, mostly read at second hand (Samsonov 1980, Xiao 1996, Nicholas 1998, Frage 2002, and others). Nearly all is of liquid drops, whose works were divided by 0.78, the median ratio of the liquids' measured tensions to the calculated surface energies. Only six pairs on these crystals were scored, too few for a verdict. Changes between Ag, Cu, Co and Ni on TiN were 0.89 J/m² off, against 1.68 for predicting none. The one change of substrate was 2.7 J/m² off, against a single doubtful angle for Co on ZrN, so the least change is supported only for a change of metal. On TiN and TiC, Ag, Cu, Co and Sn came out 0.5 to 1.2 J/m² too high. Pairs that reacted in the laboratory or were disputed were left out, though some are allowed here, such as Co on TiC. The angle was not scored, and the height is unchecked. Those six are all on the rock salt structure. Two that were found later, Cu on Mo₂C and Ag on Ti₂SnC, were missed by 0.1 and 0.2 J/m². The second was calculated to wet fully, so its value is just twice silver's surface energy. The other structures are unchecked, as are films of Sb, Bi and compounds.", "properties": {"work of adhesion": {"bar": "missed, with an error in a change of 1.30 J/m² where at most 0.45 was allowed, on 4 independent changes where 8 were needed", "least_change_taken_as_resolved": "1.5 J/m²"}}}, "caution": "Some of these results are doubtful; see the notes after them.", "work_of_adhesion_J_per_m2": 2.64, "work_to_part_J_per_m2": 2.64, "work_to_part_before_sides_relax_J_per_m2": 4.94, "work_to_part_by_PET_MAD_J_per_m2": 2.02, "contact_angle_degrees": 91, "metal_surface_energy_J_per_m2": 2.67, "ceramic_surface_energy_mean_of_both_faces_J_per_m2": 1.33, "first_layer_above_highest_ceramic_atom_angstrom": 2.02, "first_layer_to_nearest_ceramic_atom": {"Rh–V": {"least_angstrom": 2.21, "mean_angstrom": 2.52}, "Rh–N": {"least_angstrom": 2.09, "mean_angstrom": 2.78}}, "area_angstrom2": 92.1, "film_principal_strains": [-0.0217, -0.0528], "angle_as_laid_between_film_shortest_in_plane_bond_and_face_shortest_repeat_degrees": 4.1, "k_mesh": [3, 3, 1], "structure_relaxed_by_PET_MAD": {"cell_angstrom": [[2.894, 8.682, 0.0], [-8.682, 5.788, 0.0], [0.0, 0.0, 26.434]], "elements": ["V", "V", "V", "V", "V", "V", "V", "V", "V", "V", "V", "N", "N", "N", "N", "N", "N", "N", "N", "N", "N", "N", "V", "V", "V", "V", "V", "V", "V", "V", "V", "V", "V", "N", "N", "N", "N", "N", "N", "N", "N", "N", "N", "N", "V", "V", "V", "V", "V", "V", "V", "V", "V", "V", "V", "N", "N", "N", "N", "N", "N", "N", "N", "N", "N", "N", "V", "V", "V", "V", "V", "V", "V", "V", "V", "V", "V", "N", "N", "N", "N", "N", "N", "N", "N", "N", "N", "N", "Rh", "Rh", "Rh", "Rh", "Rh", "Rh", "Rh", "Rh", "Rh", "Rh", "Rh", "Rh", "Rh", "Rh", "Rh", "Rh", "Rh", "Rh", "Rh", "Rh", "Rh", "Rh", "Rh", "Rh", "Rh", "Rh", "Rh", "Rh", "Rh", "Rh", "Rh", "Rh", "Rh", "Rh", "Rh", "Rh", "Rh", "Rh", "Rh", "Rh", "Rh", "Rh", "Rh", "Rh", "Rh", "Rh", "Rh", "Rh", "Rh", "Rh", "Rh", "Rh", "Rh", "Rh", "Rh", "Rh", "Rh", "Rh", "Rh", "Rh", "Rh", "Rh", "Rh", "Rh"], "positions_angstrom": [[-4.327, 7.233, 5.735], [-4.327, 10.127, 5.735], [-4.327, 13.021, 5.735], [-1.433, 4.339, 5.735], [-1.433, 7.233, 5.735], [-1.433, 10.127, 5.735], [-4.327, 4.339, 5.735], [-7.221, 7.233, 5.735], [-7.221, 10.127, 5.735], [1.461, 7.233, 5.735], [-1.433, 1.445, 5.735], [-5.777, 8.681, 5.5], [-5.777, 11.575, 5.5], [-8.671, 5.787, 5.5], [-2.883, 5.787, 5.5], [-2.883, 8.681, 5.5], [-2.883, 11.575, 5.5], [-5.777, 5.787, 5.5], [0.011, 2.893, 5.5], [0.011, 5.787, 5.5], [0.011, 8.681, 5.5], [-2.883, 2.893, 5.5], [-5.788, 5.788, 7.63], [-5.788, 8.682, 7.63], [-5.788, 11.576, 7.63], [-2.894, 2.894, 7.63], [-2.894, 5.788, 7.63], [-2.894, 8.682, 7.63], [-2.894, 11.576, 7.63], [0.0, 0.0, 7.63], [0.0, 2.894, 7.63], [0.0, 5.788, 7.63], [0.0, 8.682, 7.63], [-4.341, 7.235, 7.63], [-4.341, 10.129, 7.63], [-4.341, 13.023, 7.63], [-1.447, 4.341, 7.63], [-1.447, 7.235, 7.63], [-1.447, 10.129, 7.63], [-4.341, 4.341, 7.63], [-7.235, 7.235, 7.63], [1.447, 4.341, 7.63], [1.447, 7.235, 7.63], [-1.447, 1.447, 7.63], [-4.407, 7.223, 9.737], [-4.242, 10.217, 9.742], [-4.378, 12.939, 9.971], [-1.51, 4.39, 9.685], [-1.377, 7.15, 9.693], [-1.52, 10.165, 9.748], [-4.246, 4.365, 9.862], [-7.137, 7.313, 9.675], [1.449, 4.214, 9.673], [1.387, 7.32, 9.632], [-1.446, 1.334, 9.656], [-5.73, 8.726, 9.746], [-5.8, 11.592, 9.762], [0.049, -0.016, 9.775], [-2.898, 5.817, 9.708], [-2.889, 8.677, 9.715], [-2.862, 11.67, 9.708], [-5.805, 5.745, 9.725], [-0.002, 2.868, 9.746], [0.036, 5.76, 9.742], [-0.044, 8.702, 9.728], [-2.876, 2.886, 9.716], [-5.699, 5.976, 11.71], [-5.76, 8.792, 12.158], [-5.9, 11.542, 11.927], [-2.803, 2.857, 12.101], [-2.81, 5.708, 12.208], [-2.886, 8.638, 11.922], [-2.85, 11.438, 11.715], [-8.82, 5.794, 11.881], [0.038, 2.874, 11.997], [0.001, 5.849, 12.006], [0.002, 8.706, 12.12], [-4.292, 7.262, 11.701], [-4.347, 10.136, 11.695], [-4.307, 13.012, 11.843], [-1.429, 4.343, 11.657], [-1.44, 7.216, 11.679], [-1.384, 10.114, 11.697], [-4.253, 4.359, 11.719], [-7.192, 7.262, 11.794], [-7.246, 10.11, 11.673], [1.405, 7.254, 11.623], [-1.446, 1.443, 11.638], [-6.737, 19.564, 14.213], [-6.936, 17.035, 14.229], [-4.191, 23.163, 14.248], [-4.374, 20.614, 14.194], [-8.932, 21.009, 14.375], [-9.108, 18.473, 14.269], [-6.375, 24.619, 14.233], [-6.53, 22.083, 14.259], [-11.079, 22.424, 14.36], [-11.258, 19.896, 14.291], [-8.55, 26.049, 14.335], [-8.73, 23.52, 14.148], [-4.581, 18.084, 14.249], [-13.449, 21.368, 13.893], [-10.699, 27.49, 13.851], [-10.912, 24.962, 14.217], [-5.894, 20.75, 16.53], [-6.083, 18.224, 16.533], [-6.252, 15.692, 16.494], [-3.532, 21.844, 16.493], [-8.062, 22.213, 16.564], [-8.249, 19.67, 16.568], [-8.433, 17.136, 16.542], [-5.716, 23.284, 16.535], [-10.236, 23.652, 16.552], [-10.436, 21.11, 16.596], [-10.61, 18.586, 16.566], [-7.888, 24.736, 16.546], [-12.4, 25.107, 16.507], [-12.607, 22.568, 16.525], [-12.798, 20.041, 16.406], [-10.068, 26.195, 16.519], [-5.042, 21.967, 18.747], [-5.223, 19.435, 18.747], [-5.404, 16.902, 18.747], [-5.585, 14.37, 18.747], [-7.213, 23.414, 18.747], [-7.394, 20.882, 18.747], [-7.574, 18.349, 18.747], [-7.755, 15.817, 18.747], [-9.383, 24.861, 18.747], [-9.564, 22.329, 18.747], [-9.745, 19.796, 18.747], [-9.926, 17.264, 18.747], [-11.554, 26.308, 18.747], [-11.735, 23.776, 18.747], [-11.916, 21.243, 18.747], [-12.096, 18.711, 18.747], [-6.73, 19.555, 20.934], [-6.911, 17.023, 20.934], [-4.198, 23.173, 20.934], [-4.379, 20.64, 20.934], [-8.901, 21.002, 20.934], [-9.082, 18.47, 20.934], [-6.369, 24.62, 20.934], [-6.55, 22.088, 20.934], [-11.072, 22.449, 20.934], [-11.252, 19.917, 20.934], [-8.539, 26.067, 20.934], [-8.72, 23.534, 20.934], [-4.56, 18.108, 20.934], [-13.423, 21.364, 20.934], [-10.71, 27.514, 20.934], [-10.891, 24.982, 20.934]]}, "structure_relaxed_by_DFT": {"cell_angstrom": [[2.894, 8.682, 0.0], [-8.682, 5.788, 0.0], [0.0, 0.0, 26.434]], "elements": ["V", "V", "V", "V", "V", "V", "V", "V", "V", "V", "V", "N", "N", "N", "N", "N", "N", "N", "N", "N", "N", "N", "V", "V", "V", "V", "V", "V", "V", "V", "V", "V", "V", "N", "N", "N", "N", "N", "N", "N", "N", "N", "N", "N", "V", "V", "V", "V", "V", "V", "V", "V", "V", "V", "V", "N", "N", "N", "N", "N", "N", "N", "N", "N", "N", "N", "V", "V", "V", "V", "V", "V", "V", "V", "V", "V", "V", "N", "N", "N", "N", "N", "N", "N", "N", "N", "N", "N", "Rh", "Rh", "Rh", "Rh", "Rh", "Rh", "Rh", "Rh", "Rh", "Rh", "Rh", "Rh", "Rh", "Rh", "Rh", "Rh", "Rh", "Rh", "Rh", "Rh", "Rh", "Rh", "Rh", "Rh", "Rh", "Rh", "Rh", "Rh", "Rh", "Rh", "Rh", "Rh", "Rh", "Rh", "Rh", "Rh", "Rh", "Rh", "Rh", "Rh", "Rh", "Rh", "Rh", "Rh", "Rh", "Rh", "Rh", "Rh", "Rh", "Rh", "Rh", "Rh", "Rh", "Rh", "Rh", "Rh", "Rh", "Rh", "Rh", "Rh", "Rh", "Rh", "Rh", "Rh"], "positions_angstrom": [[-4.327, 7.233, 5.735], [-4.327, 10.127, 5.735], [-4.327, 13.021, 5.735], [-1.433, 4.339, 5.735], [-1.433, 7.233, 5.735], [-1.433, 10.127, 5.735], [-4.327, 4.339, 5.735], [-7.221, 7.233, 5.735], [-7.221, 10.127, 5.735], [1.461, 7.233, 5.735], [-1.433, 1.445, 5.735], [-5.777, 8.681, 5.5], [-5.777, 11.575, 5.5], [-8.671, 5.787, 5.5], [-2.883, 5.787, 5.5], [-2.883, 8.681, 5.5], [-2.883, 11.575, 5.5], [-5.777, 5.787, 5.5], [0.011, 2.893, 5.5], [0.011, 5.787, 5.5], [0.011, 8.681, 5.5], [-2.883, 2.893, 5.5], [-5.788, 5.788, 7.63], [-5.788, 8.682, 7.63], [-5.788, 11.576, 7.63], [-2.894, 2.894, 7.63], [-2.894, 5.788, 7.63], [-2.894, 8.682, 7.63], [-2.894, 11.576, 7.63], [0.0, 0.0, 7.63], [0.0, 2.894, 7.63], [0.0, 5.788, 7.63], [0.0, 8.682, 7.63], [-4.341, 7.235, 7.63], [-4.341, 10.129, 7.63], [-4.341, 13.023, 7.63], [-1.447, 4.341, 7.63], [-1.447, 7.235, 7.63], [-1.447, 10.129, 7.63], [-4.341, 4.341, 7.63], [-7.235, 7.235, 7.63], [1.447, 4.341, 7.63], [1.447, 7.235, 7.63], [-1.447, 1.447, 7.63], [-4.512, 7.278, 9.739], [-4.199, 10.209, 9.742], [-4.402, 12.963, 9.934], [-1.503, 4.357, 9.644], [-1.435, 7.118, 9.659], [-1.59, 10.172, 9.701], [-4.209, 4.386, 9.765], [-7.15, 7.261, 9.726], [1.444, 4.225, 9.671], [1.458, 7.317, 9.631], [-1.449, 1.298, 9.648], [-5.766, 8.736, 9.742], [-5.792, 11.578, 9.762], [0.067, -0.007, 9.763], [-2.916, 5.833, 9.722], [-2.906, 8.661, 9.702], [-2.883, 11.701, 9.672], [-5.812, 5.734, 9.693], [-0.017, 2.877, 9.718], [0.033, 5.767, 9.714], [-0.062, 8.676, 9.716], [-2.886, 2.861, 9.709], [-5.726, 5.922, 11.674], [-5.778, 8.794, 12.166], [-5.876, 11.548, 11.951], [-2.839, 2.844, 12.074], [-2.848, 5.711, 12.17], [-2.896, 8.629, 11.964], [-2.892, 11.489, 11.66], [-8.809, 5.773, 11.89], [0.006, 2.94, 12.067], [0.002, 5.862, 12.057], [-0.006, 8.719, 12.061], [-4.319, 7.25, 11.69], [-4.355, 10.104, 11.668], [-4.307, 13.008, 11.903], [-1.448, 4.333, 11.616], [-1.458, 7.193, 11.638], [-1.424, 10.109, 11.638], [-4.261, 4.339, 11.659], [-7.208, 7.284, 11.78], [-7.265, 10.129, 11.649], [1.399, 7.25, 11.598], [-1.458, 1.445, 11.608], [-6.702, 19.543, 14.193], [-6.907, 17.022, 14.209], [-4.166, 23.153, 14.219], [-4.336, 20.586, 14.179], [-8.883, 20.997, 14.358], [-9.058, 18.466, 14.228], [-6.329, 24.608, 14.205], [-6.483, 22.062, 14.202], [-11.042, 22.411, 14.348], [-11.218, 19.893, 14.278], [-8.516, 26.044, 14.308], [-8.688, 23.521, 14.131], [-4.535, 18.054, 14.236], [-13.404, 21.345, 13.897], [-10.669, 27.483, 13.908], [-10.882, 24.944, 14.182], [-5.848, 20.741, 16.484], [-6.037, 18.214, 16.495], [-6.203, 15.68, 16.438], [-3.487, 21.833, 16.437], [-8.006, 22.205, 16.504], [-8.2, 19.664, 16.518], [-8.387, 17.124, 16.508], [-5.668, 23.272, 16.49], [-10.181, 23.632, 16.505], [-10.374, 21.09, 16.551], [-10.553, 18.568, 16.513], [-7.834, 24.724, 16.501], [-12.354, 25.092, 16.48], [-12.548, 22.559, 16.502], [-12.731, 20.027, 16.397], [-10.007, 26.171, 16.473], [-4.989, 21.955, 18.709], [-5.17, 19.422, 18.709], [-5.35, 16.89, 18.709], [-5.531, 14.358, 18.709], [-7.159, 23.402, 18.709], [-7.34, 20.869, 18.709], [-7.521, 18.337, 18.709], [-7.702, 15.805, 18.709], [-9.33, 24.849, 18.709], [-9.511, 22.316, 18.709], [-9.692, 19.784, 18.709], [-9.872, 17.252, 18.709], [-11.5, 26.296, 18.709], [-11.681, 23.763, 18.709], [-11.862, 21.231, 18.709], [-12.043, 18.699, 18.709], [-6.677, 19.543, 20.896], [-6.858, 17.011, 20.896], [-4.145, 23.16, 20.896], [-4.326, 20.628, 20.896], [-8.848, 20.99, 20.896], [-9.028, 18.458, 20.896], [-6.315, 24.608, 20.896], [-6.496, 22.075, 20.896], [-11.018, 22.437, 20.896], [-11.199, 19.905, 20.896], [-8.486, 26.054, 20.896], [-8.667, 23.522, 20.896], [-4.506, 18.096, 20.896], [-13.369, 21.352, 20.896], [-10.656, 27.502, 20.896], [-10.837, 24.969, 20.896]]}, "notes_on_the_results": {"known_limit": "The work to part is the strained film's, while the metal's surface energy is the unstrained one. The contact angle, the cap on the work of adhesion and any interface energy therefore mix the two, and may be biased where the strain changes the film's area by over 5%, as it does in this cell. The size of that bias wasn't calculated. ", "warnings": ["The ceramic's highest atom, from which the height is taken, is one V that stands 0.27 Å higher than the top of the bare face. It needn't have risen alone."]}, "run_times": ["search of a film's placings with PET-MAD (152 atoms): 296 s on 16 vCPUs (AMD EPYC).", "r²SCAN+rVV10 relaxation of a slab, 5 runs (64 to 152 atoms): 27 to 1,346 s each on 16 vCPUs (AMD EPYC, Intel Xeon)."]}